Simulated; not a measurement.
{"formula": "CsBiCdI6", "space_group": "P312", "property": "Bader charges", "method": {"name": "r²SCAN+rVV10, with Bader's analysis of the density", "program": "our DFT code", "known_error": "In our tests on over 100 crystals, our DFT code's and VASP's mean charges of an element differed by 0.01 e in the median, and by about 0.3 e at most, in perchlorates, where our DFT code's match a calculation with all the electrons."}, "notes": ["A Bader charge is not an oxidation state: in a salt it's usually smaller, and in an alloy it also counts how the atoms share the space.", "Our own script averages the atoms' charges, and gives any maximum of the density on a bond between two like atoms of a non-metal or metalloid to those atoms.", "The values leave out spin–orbit coupling.", "The remaining notes are on the crystal's structure and ground state.", "Without spin–orbit coupling, the gap in r²SCAN+rVV10 of a compound of Pb, Bi or Po can be far wider than the real one, as it is in PbTe and Bi₂Te₃.", "With spin–orbit coupling a gap in r²SCAN+rVV10 is usually too narrow, so it needn't be nearer the real one than the gap without."], "values": {"mean_charges_e": {"Cs": 0.84, "Bi": 1.22, "Cd": 0.92, "I": -0.5}, "mean_basin_volumes_Å3": {"Cs": 41.0, "Bi": 24.5, "Cd": 18.7, "I": 52.4}}, "structure": {"cell": {"a": 7.754, "c": 8.501}, "sites": [["Cs", "1a", 0, 0, 0], ["Bi", "1d", "1/3", "2/3", 0.5], ["Cd", "1f", "2/3", "1/3", 0.5], ["I", "6l", 0.3698, 0.0092, 0.7079]], "relaxed_in": "r²SCAN+rVV10", "starting_structure": "a calculated one from the Alexandria database"}, "ground_state": {"method": "r²SCAN+rVV10", "program": "our DFT code", "energy_above_hull_meV_per_atom": 61, "magnetic_order": "none"}, "notes_on_the_results": {"notes": ["The basins leave out 10% of the cell, where the density is under 0.001 electrons per bohr³."]}, "run_times": {"this_property": ["Our DFT code, r²SCAN+rVV10 single point with Bader charges (9 atoms, 5×5×5 k-mesh): 49 s on 4 vCPUs (Intel Xeon)."]}}